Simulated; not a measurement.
{"formula": "Ba2CrO3F", "space_group": "P4/nmm", "property": "infrared spectrum", "method": {"name": "r²SCAN+U (U = 1 eV on Cr), from the harmonic vibrations at Γ and the Born charges, with those charges from Berry phases, and with the electronic permittivity in HSE06", "program": "dft", "known_error": "In our tests of r²SCAN on 200 measured infrared and Raman lines of 41 crystals, half of the frequencies were within 1.6% and nine in ten within 7%, soft ones worst, but no intensity was compared with a measurement; none of those tests was on a magnet."}, "notes": ["In our tests HSE06's electronic permittivity was 5% below the measured one in MnO, and 7 to 25% below PBEsol+U's in four oxides.", "By symmetry, the optical modes are 6A1g + B1g + 7Eg, seen in Raman spectra alone; 5A2u + 6Eu, seen in infrared spectra alone; and B2u, seen in neither.", "Only a few kinds of bond are examined in naming a mode's motion, so it may also stretch others.", "The magnetic order has less symmetry than the atoms, and the modes are averaged over its domains, so any splitting that it causes is left out.", "The lines are at their harmonic, transverse frequencies. Stability away from Γ wasn't calculated. Intensities are areas, averaged over directions and for a mole of the formula as it's written. A relative one has the largest as 100, and is null where symmetry forbids the line. Brackets give the direction of the field that is absorbed. Only the main shares of the kinetic energy are given.", "The remaining notes are on the crystal's structure and ground state.", "In our tests on oxides, the gap in r²SCAN with a U missed measured ones by 0.5 eV on average, and was about as often too wide as too narrow.", "r²SCAN+U can choose the wrong magnetic order, or give one to a crystal that really has none."], "structure": {"origin_choice": 2, "cell": {"a": 3.995, "c": 13.628}, "sites": [["Ba", "2c", 0.25, 0.25, 0.1043], ["Ba", "2c", 0.25, 0.25, 0.3772], ["Cr", "2c", 0.25, 0.25, 0.7657], ["O", "2c", 0.25, 0.25, 0.9049], ["O", "4f", 0.75, 0.25, 0.2511], ["F", "2c", 0.25, 0.25, 0.5839]], "relaxed_in": "r²SCAN+U (U = 1 eV on Cr)", "starting_structure": "a calculated one from the Open Quantum Materials Database"}, "values": {"infrared_active_lines": 11, "strongest_line_cm-1": 363, "its_intensity_km_per_mol": 2009, "total_intensity_km_per_mol": 4657, "highest_polar_longitudinal_frequency_cm-1": 643, "lines": [{"frequency_cm-1": 42, "symmetry": "Eg", "relative_intensity": null, "raman_active": true, "kinetic_energy": "Ba 69%"}, {"frequency_cm-1": 84, "symmetry": "Eu (⊥ c)", "relative_intensity": 0, "raman_active": false, "kinetic_energy": "Ba 96%"}, {"frequency_cm-1": 94, "symmetry": "A1g", "relative_intensity": null, "raman_active": true, "kinetic_energy": "Ba 74%"}, {"frequency_cm-1": 97, "symmetry": "Eg", "relative_intensity": null, "raman_active": true, "kinetic_energy": "Ba 99%"}, {"frequency_cm-1": 113, "symmetry": "A2u (∥ c)", "relative_intensity": 4, "raman_active": false, "kinetic_energy": "Ba 67%, F 30%"}, {"frequency_cm-1": 157, "symmetry": "A1g", "relative_intensity": null, "raman_active": true, "kinetic_energy": "Ba 81%, F 15%"}, {"frequency_cm-1": 166, "symmetry": "Eg", "relative_intensity": null, "raman_active": true, "kinetic_energy": "F 33%, Ba 28%, Cr 21%"}, {"frequency_cm-1": 167, "symmetry": "Eu (⊥ c)", "relative_intensity": 30, "raman_active": false, "kinetic_energy": "F 42%, Ba 27%, Cr 17%"}, {"frequency_cm-1": 173, "symmetry": "A1g", "relative_intensity": null, "raman_active": true, "kinetic_energy": "Cr 34%, F 33%, Ba 24%"}, {"frequency_cm-1": 184, "symmetry": "A2u (∥ c)", "relative_intensity": 16, "raman_active": false, "kinetic_energy": "Ba 33%, Cr 31%, O 21%"}, {"frequency_cm-1": 188, "symmetry": "Eu (⊥ c)", "relative_intensity": 1, "raman_active": false, "kinetic_energy": "F 49%, O 25%, Cr 21%"}, {"frequency_cm-1": 194, "symmetry": "Eg", "relative_intensity": null, "raman_active": true, "kinetic_energy": "F 61%, O 20%, Cr 16%"}, {"frequency_cm-1": 223, "symmetry": "A2u (∥ c)", "relative_intensity": 5, "raman_active": false, "kinetic_energy": "F 47%, Ba 28%, Cr 22%"}, {"frequency_cm-1": 227, "symmetry": "A1g", "relative_intensity": null, "raman_active": true, "kinetic_energy": "F 51%, Cr 25%, Ba 17%"}, {"frequency_cm-1": 265, "symmetry": "Eu (⊥ c)", "relative_intensity": 8, "raman_active": false, "kinetic_energy": "O 84%"}, {"frequency_cm-1": 270, "symmetry": "Eg", "relative_intensity": null, "raman_active": true, "kinetic_energy": "O 84%"}, {"frequency_cm-1": 309, "symmetry": "B1g", "relative_intensity": null, "raman_active": true, "kinetic_energy": "O 100%"}, {"frequency_cm-1": 309, "symmetry": "B2u", "relative_intensity": null, "raman_active": false, "kinetic_energy": "O 100%"}, {"frequency_cm-1": 363, "symmetry": "Eu (⊥ c)", "relative_intensity": 100, "raman_active": false, "kinetic_energy": "O 68%, Cr 31%"}, {"frequency_cm-1": 364, "symmetry": "Eg", "relative_intensity": null, "raman_active": true, "kinetic_energy": "O 69%, Cr 31%"}, {"frequency_cm-1": 439, "symmetry": "A2u (∥ c)", "relative_intensity": 9, "raman_active": false, "kinetic_energy": "O 81%, Cr 16%"}, {"frequency_cm-1": 454, "symmetry": "A1g", "relative_intensity": null, "raman_active": true, "kinetic_energy": "O 93%"}, {"frequency_cm-1": 457, "symmetry": "Eg", "relative_intensity": null, "raman_active": true, "kinetic_energy": "O 96%", "motion": "stretches Cr–O"}, {"frequency_cm-1": 458, "symmetry": "Eu (⊥ c)", "relative_intensity": 42, "raman_active": false, "kinetic_energy": "O 95%", "motion": "stretches Cr–O"}, {"frequency_cm-1": 594, "symmetry": "A2u (∥ c)", "relative_intensity": 16, "raman_active": false, "kinetic_energy": "O 82%", "motion": "stretches Cr–O"}, {"frequency_cm-1": 609, "symmetry": "A1g", "relative_intensity": null, "raman_active": true, "kinetic_energy": "O 77%, Cr 22%", "motion": "stretches Cr–O"}]}, "ground_state": {"method": "r²SCAN+U", "program": "dft", "energy_above_hull_meV_per_atom": 0, "magnetic_order": "antiferromagnetic"}, "notes_on_the_results": {"notes": ["The Born charges, as means over directions and each element's atoms, are 2.69 for Ba, 3.18 for Cr, −2.35 for O and −1.51 for F. A line's dipole needn't follow from the mean Born charges, since their principal values run from 1.92 to 3.81 for Cr, from −3.73 to −1.52 for O and from −1.99 to −1.27 for F."]}, "run_times": {"this_property": ["r²SCAN+U finite-difference Γ-point phonons with their ground state (28 atoms, 32 k-points, spin-polarised): 4.7 min on 16 vCPUs (Intel Xeon).", "r²SCAN+U single point with Berry-phase polarisation, 19 runs (28 atoms, 75 k-points, spin-polarised): 19 s to 1.7 min each on 16 vCPUs, summing to 15 min.", "HSE06 single point (28 atoms, 16 k-points, spin-polarised): 35 s on 16 vCPUs (AMD EPYC).", "HSE06 DFPT permittivity and Born charges with their ground state (28 atoms, 16 k-points, further k-points of its own for the field's response, spin-polarised): 16 min on 32 vCPUs (Intel Xeon).", "Together these used 14 vCPU-hours."]}}